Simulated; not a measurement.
{"formula": "CsSb4O6I", "space_group": "P6/mmm", "property": "relaxed structure and formation energy", "method": {"name": "r²SCAN+rVV10", "program": "our DFT code"}, "notes": ["A learned potential took the relaxation's first steps, and DFT finished it. No distortion of lower symmetry was looked for, except any that an order of spins or orbitals brings, so the crystal may be unstable against one.", "The values with spin–orbit coupling rest on a further run, with no atom moved. All the others leave it out. In our tests on six compounds, our DFT code and VASP differed by 0.01 eV per atom on average in the coupling's effect on the formation energy.", "The hull is built from a list of measured and predicted phases of these elements, in the same method. Most of those were relaxed by a learned potential and then loosely by DFT, which in a few left the potential's cell as it was.", "The formation energy is relative to bcc Cs, rhombohedral Sb, O₂ molecules and solid I₂.", "Our list of phases has no other structure of this formula, so none was compared.", "The gap in r²SCAN+rVV10 is typically 20 to 30% too narrow, by our tests.", "With spin–orbit coupling a gap in r²SCAN+rVV10 is usually too narrow, so it needn't be nearer the real one than the gap without."], "structure": {"cell": {"a": 5.774, "c": 9.619}, "sites": [["Cs", "1a", 0, 0, 0], ["Sb", "4h", "1/3", "2/3", 0.2907], ["O", "6i", 0.5, 0, 0.1808], ["I", "1b", 0, 0, 0.5]], "relaxed_in": "r²SCAN+rVV10", "before_relaxation": {"source": "a calculated one, made by putting other elements into a structure from the Materials Project or the Crystallography Open Database and relaxing it with the learned potential PET-OMat", "space_group": "P6/mmm", "cell": {"a": 5.847, "c": 10.415}, "sites": [["Cs", "1a", 0, 0, 0], ["Sb", "4h", "1/3", "2/3", 0.2945], ["O", "6i", 0.5, 0, 0.1906], ["I", "1b", 0, 0, 0.5]]}}, "values": {"formation_energy_eV_per_atom": -1.472, "energy_above_hull_meV_per_atom": 36, "cohesive_energy_eV_per_atom": 4.01, "band_gap_eV": 2.77, "gap_is_direct": false, "least_direct_gap_eV": 3.05, "density_g_per_cm3": 5.04, "volume_Å3_per_atom": 23.14, "magnetic_order": "none", "formation_energy_with_spin_orbit_eV_per_atom": -1.46, "band_gap_with_spin_orbit_eV": 2.64, "least_direct_gap_with_spin_orbit_eV": 2.94, "dimensions_of_bonding": 3, "is_polar": false, "nearest_neighbours_Å": {"Sb–O": 1.97, "Cs–O": 3.37, "Sb–I": 3.89}, "neighbours": {"Cs": "12 O at 3.37 Å", "Sb": "3 O at 1.97 Å, 3 Sb at 3.33 Å and 3 I at 3.89 Å", "O": "2 Sb at 1.97 Å (115° apart) and 2 Cs at 3.37 Å", "I": "12 Sb at 3.89 Å"}, "lowest_mixture_of_other_formulas": [{"formula": "Sb2O3", "space_group": "Pccn", "share_of_atoms": 0.833, "formation_energy_eV_per_atom": -1.449, "structure_is_from": "the Materials Project"}, {"formula": "CsI", "space_group": "Pm-3m", "share_of_atoms": 0.167, "formation_energy_eV_per_atom": -1.802, "structure_is_from": "the Materials Project"}], "energy_above_that_mixture_meV_per_atom": 36}, "notes_on_the_results": {"notes": ["Through its 3 O and 3 I, Sb shares faces with 4 Sb, edges with 3 Sb, and corners with 18 Sb (Sb–I–Sb 96 to 180°). That count leaves out Cs.", "The Sb₂O₃ in the mixture lies 4 meV per atom below its usual form, which is in space group Fd-3m (COD 9007609).", "No moments survive from a start with parallel spins.", "The band gap is indirect, from L to Γ. The least direct gap lies at Γ."], "on_the_method": {"known_error": "On compounds with a large volume per atom in our tests, it missed measured formation enthalpies by 0.06 eV per atom and volumes by 1.7% on average. Its competing phases and elements may have used any of our builds. Put on one zero, their energies agreed within 0.13 meV per atom in nine of ten, but about one magnetic run in fifty ended in another state."}}, "run_times": {"relaxation_and_ground_state": ["Our DFT code, r²SCAN+rVV10 single point, 2 runs (12 atoms): 13 s (48 k-points, spin-polarised) and 16 s (32 k-points) on 4 vCPUs (Intel Xeon).", "Our DFT code, r²SCAN+rVV10 relaxation (12 atoms, 48 k-points, 7 steps): 30 s on 4 vCPUs (Intel Xeon).", "Our DFT code, r²SCAN+rVV10 relaxation (12 atoms, 196 k-points, 2 steps): 5 s on 16 vCPUs (Intel Xeon).", "Our DFT code, r²SCAN+rVV10 single point with band energies (12 atoms, 48 k-points, bands at 49 k-points): 9 s on 16 vCPUs (Intel Xeon).", "Our DFT code, r²SCAN+rVV10 single point with band energies (12 atoms, 48 k-points, bands at 29 k-points): 15 s on 4 vCPUs (Intel Xeon).", "Our DFT code, r²SCAN+rVV10+SOC single point with band energies, 2 runs (12 atoms, 32 k-points): 10 s (bands at 10 k-points) and 11 s (with a search for the band edges over many further k-points) on 16 vCPUs (Intel Xeon).", "Together these used 14 vCPU-minutes."]}}